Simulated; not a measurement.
{"formula": "Ba6AgSe2I3", "space_group": "C2/m", "property": "relaxed structure and formation energy", "method": {"name": "r²SCAN+rVV10", "program": "dft"}, "notes": ["A learned potential took the relaxation's first steps, and DFT finished it. No distortion of lower symmetry was looked for, except any that an order of spins or orbitals brings, so the crystal may be unstable against one.", "The values with spin–orbit coupling rest on a further run, with no atom moved and the spins started along c. All the others leave it out.", "The hull is built from a list of measured and predicted phases of these elements, in the same method. Most of those were relaxed by a learned potential and then loosely by DFT, which in a few left the potential's cell as it was.", "In our tests the cohesive energies of 22 transition metals missed by 0.4 eV per atom on average, and a compound carries its elements' errors in proportion.", "The states at the Fermi level are averaged over about 0.1 eV.", "A label such as Ba1 counts that element's sites, in the structure's order.", "Our list of phases has no other structure of this formula, so none was compared.", "r²SCAN+rVV10 can give a metal moments that are too large, or that the real one lacks, and can choose the wrong order."], "structure": {"cell": {"a": 8.301, "b": 14.377, "c": 8.564, "beta": 108.87}, "sites": [["Ag", "2a", 0, 0, 0], ["Ba", "4i", 0.2627, 0, 0.7832], ["Ba", "8j", 0.2395, 0.1676, 0.216], ["Se", "4g", 0, 0.3337, 0], ["I", "2d", 0, 0.5, 0.5], ["I", "4h", 0, 0.1682, 0.5]], "relaxed_in": "r²SCAN+rVV10", "before_relaxation": {"source": "a calculated one from the Alexandria database", "space_group": "C2/m", "cell": {"a": 8.403, "b": 14.563, "c": 8.723, "beta": 108.78}, "sites": [["Ag", "2a", 0, 0, 0], ["Ba", "4i", 0.2663, 0, 0.7855], ["Ba", "8j", 0.2401, 0.1687, 0.2146], ["Se", "4g", 0, 0.3333, 0], ["I", "2d", 0, 0.5, 0.5], ["I", "4h", 0, 0.1677, 0.5]]}}, "values": {"formation_energy_eV_per_atom": -1.627, "energy_above_hull_meV_per_atom": 23, "cohesive_energy_eV_per_atom": 3.82, "band_gap_eV": 0.0, "states_at_fermi_level_per_eV_per_atom": 0.3, "unenhanced_sommerfeld_coefficient_mJ_per_K2_per_mol_of_atoms": 0.71, "density_g_per_cm3": 5.05, "volume_Å3_per_atom": 40.3, "magnetic_order": "antiferromagnetic", "kind_of_order_is_decided_in_this_method": true, "net_moment_μB_per_formula_unit": 0.0, "formation_energy_with_spin_orbit_eV_per_atom": -1.62, "band_gap_with_spin_orbit_eV": 0.0, "states_at_fermi_level_with_spin_orbit_per_eV_per_atom": 0.3, "dimensions_of_bonding": 3, "is_polar": false, "nearest_neighbours_Å": {"Ba–Se": 3.27, "Ag–Ba": 3.29, "Ba–I": 3.57}, "neighbours": {"Ag": "6 Ba at 3.29 Å [octahedron, angles 86 to 94°]", "Ba1": "2 Se at 3.27 Å, 1 Ag at 3.29 Å and 3 I (1 at 3.59 and 2 at 3.61 Å)", "Ba2": "2 Se at 3.27 Å, 1 Ag at 3.29 Å and 3 I (1 at 3.57, 1 at 3.60 and 1 at 3.61 Å)", "Se": "6 Ba at 3.27 Å", "I1": "6 Ba (2 at 3.59 and 4 at 3.60 Å)", "I2": "6 Ba (2 at 3.57 and 4 at 3.61 Å)"}, "lowest_mixture_of_other_formulas": [{"formula": "Ba2SeI", "space_group": "R-3m", "share_of_atoms": 0.667, "formation_energy_eV_per_atom": -2.019, "structure_is_from": "Alexandria"}, {"formula": "Ba2Ag2I", "space_group": "R-3m", "share_of_atoms": 0.208, "formation_energy_eV_per_atom": -0.83, "structure_is_from": "Alexandria"}, {"formula": "BaI2", "space_group": "Pnma", "share_of_atoms": 0.062, "formation_energy_eV_per_atom": -2.096, "structure_is_from": "the Materials Project"}, {"formula": "Ba", "share_of_atoms": 0.062}], "energy_above_that_mixture_meV_per_atom": 23}, "notes_on_the_results": {"notes": ["Through its 2 Se and 3 I, each Ba shares edges with 8 Ba, and corners with 9 Ba (Ba–Se/I–Ba 84 to 180°). That count leaves out Ag.", "The formation energy is relative to fcc Ag, bcc Ba, trigonal Se and solid I₂."], "on_the_method": {"known_error": "On compounds with a large volume per atom in our tests, it missed measured formation enthalpies by 0.06 eV per atom and volumes by 1.7% on average. Its competing phases and elements may have used any of our builds. Put on one zero, their energies agreed within 0.13 meV per atom in nine of ten, but about one magnetic run in fifty ended in another state."}}, "run_times": {"relaxation_and_ground_state": ["The learned potential PET-MAD, first guess at the structure, which DFT may not use (12 atoms): 12 s on 4 vCPUs (Intel Xeon).", "r²SCAN+rVV10 single point (12 atoms, 3×3×3 k-mesh, spin-polarised): 41 s on 4 vCPUs (Intel Xeon).", "r²SCAN+rVV10 single point, 10 runs (light settings): from 12 s (12 atoms, 84 k-points) to 67 s (24 atoms, 48 k-points, spin-polarised) on 16 vCPUs (Intel Xeon), summing to 4.9 min.", "r²SCAN+rVV10 relaxation, 3 runs (spin-polarised): from 56 s (12 atoms, 84 k-points, 6 steps) to 2.2 min (24 atoms, 108 k-points, 4 steps) on 16 vCPUs (Intel Xeon), summing to 4.5 min.", "r²SCAN+rVV10 single point with band energies (24 atoms, 108 k-points, bands at 78 k-points, spin-polarised): 6.3 min on 16 vCPUs (Intel Xeon).", "r²SCAN+rVV10 single point with density of states (24 atoms, 24 k-points, 192-point k-mesh for the density of states, spin-polarised): 2.0 min on 16 vCPUs (Intel Xeon).", "r²SCAN+rVV10+SOC single point with density of states (24 atoms, 24 k-points, 192-point k-mesh for the density of states): 6.5 min on 16 vCPUs (Intel Xeon).", "Together these used 6.5 vCPU-hours."]}}